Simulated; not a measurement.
{"formula": "Cd4BeS5", "space_group": "I-4", "property": "point defect", "of": {"defect": "interstitial S"}, "method": {"name": "HSE06 supercell at one k-point, with the atoms held where r²SCAN left them after a search in PBEsol, and corrected for its size", "program": "VASP 6.6.1, with our DFT code for the band gap and the permittivities, and pydefect 0.10.1 for the correction"}, "notes": ["Each charge's spin was chosen at a k-point that splits degenerate levels, and in PBEsol unless another came close there, so a higher one may be the true one. Only its likeliest places were calculated, so a lower one may have been missed. Only the nearest neighbours are listed, so longer bonds may be left out.", "The remaining notes are on the crystal's structure and ground state.", "The gap in r²SCAN is typically 20 to 30% too narrow, by our tests."], "caution": "Some of these results are doubtful; see the notes after them.", "values": {"host_band_gap_eV": 2.6, "stable_charges": [2, 1, 0], "transition_levels": [{"charges": "+2/+1", "above_valence_band_eV": 0.56, "below_conduction_band_eV": 2.04}, {"charges": "+1/0", "above_valence_band_eV": 0.84, "below_conduction_band_eV": 1.76}]}, "structure": {"cell": {"a": 8.922, "c": 5.691}, "sites": [["Cd", "8g", 0.1045, 0.2902, 0.4999], ["Be", "2a", 0, 0, 0], ["S", "2c", 0, 0.5, 0.25], ["S", "8g", 0.0837, 0.8217, 0.786]], "relaxed_in": "r²SCAN", "starting_structure": "a calculated one, made by putting other elements into a structure from the Materials Project or the Crystallography Open Database and relaxing it with the learned potential PET-OMat"}, "ground_state": {"method": "r²SCAN", "program": "our DFT code", "energy_above_hull_meV_per_atom": 25, "magnetic_order": "none"}, "notes_on_the_results": {"notes": ["Charges from +2 to −2 were calculated, in a supercell of 50 atoms whose images lie 10.6 Å apart. There, at one mean-value k-point, away from Γ, VASP relaxed 16 defect structures with PBEsol, and then, with r²SCAN, the best at each charge that the defect held. A relaxation stops, often at its first step in the second functional, once it is predicted to gain under 4 meV more in the first or 8 meV in the second, and that gain is counted. One that runs out of steps may have up to 50 meV left. The size correction (after Kumagai and Oba) uses a static permittivity of 9.1.", "VASP then ran HSE06 on five of the defect's structures and on the perfect cell, with the atoms held. Those are the states that were stable in r²SCAN or might become so, and the hybrid hasn't tested any other charge. The valence-band top is the perfect cell's highest level, moved by r²SCAN's step from its k-point to the true top, and the gap of 2.6 eV is HSE06's by our DFT code.", "As the Fermi level rises through the gap, the defect's charge goes from +2 to +1, then 0. (+2/+1) lies 0.56 eV above the valence-band top and 2.04 eV below the conduction-band bottom. (+1/0) lies 0.84 eV above the valence-band top and 1.76 eV below the conduction-band bottom. No negative state was found to be stable in the gap (though the crossing (0/−2) lies only 0.12 eV inside the conduction band).", "Counting from the valence-band top, the study from r²SCAN's energies, in the same gap, has (+2/+1) at 0.44 eV; (+1/0) at 0.84 eV.", "At a charge of 0, it has 1 S at 2.08 Å and 1 Cd at 2.44 Å, and one S atom has moved 0.8 Å away from it. At a charge of +1, with one unpaired electron and 70% of the atoms' spin on two S, it has 1 S at 1.97 Å. At a charge of +2, it has 2 S at 2.07 to 2.11 Å, and one Cd atom has moved 1.4 Å away from it.", "HSE06 often makes so wide a gap too narrow, by a few tenths of an eV or, in the widest, by over 2 eV, so levels may lie further from one edge or both than is given, and one just inside the true gap may be missed."], "on_the_method": {"known_error": "This sort of defect wasn't checked systematically, but donors' levels deeper than 0.1 eV were 0.3 eV from measured ones on average, and anion vacancies' 0.5 eV."}}, "run_times": {"this_property": ["Our DFT code, r²SCAN single point (10 atoms, 45 k-points): 7 s on 4 vCPUs (Intel Xeon 6975P-C).", "Our DFT code, HSE06 single point (10 atoms, 45 k-points): 35 s on 16 vCPUs (AMD EPYC).", "Our DFT code, r²SCAN single point with band energies (10 atoms, 5×5×5 k-mesh, bands at 4 k-points): 13 s on 4 vCPUs (AMD EPYC).", "Our DFT code, r²SCAN DFPT Γ-point phonons, permittivity and Born charges with their ground state (10 atoms, 81 k-points, further k-points of its own for the field's response): 49 s on 16 vCPUs (AMD EPYC).", "pydefect, finite-size charge corrections, 28 runs: 2 to 4 s each on 4 vCPUs, summing to 82 s.", "Its runs, timed or not, include those on the perfect crystal, and the semilocal search for the defect's structures."]}}